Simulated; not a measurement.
{"formula": "Ba2Pd3PtGa4", "space_group": "P-4m2", "property": "orbital make-up of the electronic states", "method": {"name": "r²SCAN, with Löwdin's projections of the states", "program": "our DFT code", "known_error": "In our tests on 61 crystals, our DFT code and VASP agreed within 0.05 eV on a centre and 1 point on a share nine times in ten, but another choice of orbitals often changes a share by 10 to 60% of itself, and typically moves a centre by 0.1 eV, or by 0.3 for an early metal's d and 0.7 for a metal's p."}, "notes": ["Our DFT code projects the states on free atoms' orbitals, made orthogonal by Löwdin's method, and our own script averages over energy, so counts and shares are approximate.", "A shell's centre is the mean energy of the middle 80% of its filled states, over all its element's atoms, and its marks are the means around their 10% and 90% points. Its count includes its share of the bonds, so a formally empty shell has one too.", "Energies are from the Fermi level, and states are counted down to −12 eV, or −17 for Ba 5p, Ga 4s and Ga 4p. A shell may have gaps between its marks, so its centre is a mean and needn't be a level. Weight in a distant band can pull a mark far out, and the centre too.", "Densities of states are of both spins, and are converged to about 5%, except beside narrow peaks and in dips. Those at the Fermi level are averaged over about 0.1 eV, so beside a steep edge they take in its tail.", "The rest of the states lies in shells that aren't named, such as most elements' outer s, or in no orbital, as between the atoms. Most metals' empty p shells aren't projected on, so their neighbours' counts and shares take in part of that weight.", "The empty d shell of Ba is projected on for the shares, and not for the counts.", "The d shell of Ba is wide enough to take in part of the neighbours' states, so its weight at the Fermi level can be too high.", "These states are calculated without spin–orbit coupling, which would split Ba 5p and Pt 5d."], "values": {"filled_shells": {"Ba 5p": {"electrons_per_atom": 5.9, "centre_eV": -13.38, "lower_mark_eV": -13.6, "upper_mark_eV": -12.1}, "Pd 4d": {"electrons_per_atom": 9.4, "centre_eV": -3.22, "lower_mark_eV": -4.4, "upper_mark_eV": -2.2}, "Pt 5d": {"electrons_per_atom": 9.1, "centre_eV": -3.38, "lower_mark_eV": -4.9, "upper_mark_eV": -2.1}, "Ga 4s": {"electrons_per_atom": 1.4, "centre_eV": -6.23, "lower_mark_eV": -8.1, "upper_mark_eV": -1.3}, "Ga 4p": {"electrons_per_atom": 2.2, "centre_eV": -2.8, "lower_mark_eV": -7.1, "upper_mark_eV": -0.3}}, "states_at_the_fermi_level_per_eV_per_atom": 0.52, "mean_states_per_eV_per_atom_in_ranges_from_the_fermi_level": {"−1.5 to 0 eV": 0.4, "−0.3 to 0 eV": 0.56, "0 to 0.3 eV": 0.5, "0 to 1.5 eV": 0.51}, "shares_at_the_fermi_level_percent": {"Ga 4p": 46, "Ba 5d": 20, "Pd 4d": 14, "Pt 5d": 7, "Ga 4s": 5, "the rest": 9}, "states_at_the_fermi_level_per_eV_per_atom_of_its_element": {"Ba 5d": 0.52, "Pd 4d": 0.24, "Pt 5d": 0.37, "Ga 4s": 0.068, "Ga 4p": 0.6}}, "structure": {"cell": {"a": 4.498, "c": 10.496}, "sites": [["Ba", "2g", 0, 0.5, 0.2466], ["Pd", "1a", 0, 0, 0], ["Pd", "2g", 0, 0.5, 0.6249], ["Pt", "1b", 0.5, 0.5, 0], ["Ga", "1c", 0.5, 0.5, 0.5], ["Ga", "1d", 0, 0, 0.5], ["Ga", "2g", 0, 0.5, 0.8847]], "relaxed_in": "r²SCAN", "starting_structure": "a calculated one from the Alexandria database"}, "ground_state": {"method": "r²SCAN", "program": "our DFT code", "energy_above_hull_meV_per_atom": 47, "magnetic_order": "none"}, "notes_on_the_results": {"notes": ["Within 1.5 eV of the Fermi level the density of states, per eV and atom and averaged over about 0.1 eV, is highest (0.61) at +0.55 eV. Within 1.5 eV of the Fermi level it is lowest (0.29) at the lower end of that range."]}, "run_times": {"this_property": ["Our DFT code, r²SCAN single point with density of states, 2 runs (10 atoms, 256 k-points, 1,575-point k-mesh for the density of states): 34 to 51 s each on 16 vCPUs.", "Of these, the runs added for the analysis of the shells (methods run: r²SCAN) used 14 vCPU-minutes.", "Of these, the runs added for the analysis of the Fermi level (methods run: r²SCAN) used 9.1 vCPU-minutes.", "A calculation may also rest on runs that weren't added for it."]}}